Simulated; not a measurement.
{"formula": "YIrGa4", "space_group": "Pmma", "property": "electric field gradients and quadrupole couplings", "method": {"name": "r²SCAN", "program": "dft", "known_error": "These runs use's own PAW data, which differ from the ground state's."}, "notes": ["The gradients are for atoms at rest. Vzz is the tensor's principal value of largest size. A coupling is the size of eQVzz/h, for the isotope's tabulated quadrupole moment Q (Stone, IAEA, INDC(NDS)-0833, 2021). A site's number counts its element's sites in the structure's order.", "Spin–orbit coupling is left out, which can move the gradients at and beside Ir. In our tests it moved some heavy elements' by next to nothing, and Bi's in Bi₂Se₃ by over half."], "caution": "Some of these results are doubtful; see the notes after them.", "values": {"sites": {"Y": {"Vzz_1e21_V_per_m2": 5.9, "asymmetry": 0.75}, "Ir": {"Vzz_1e21_V_per_m2": -8.64, "asymmetry": 0.34, "Vzz_axis": "along b", "isotope": "191Ir", "quadrupole_coupling_size_MHz": 170, "highest_NQR_line_MHz": 86.8}, "Ga1": {"Vzz_1e21_V_per_m2": -17.5, "asymmetry": 0.17, "isotope": "69Ga", "quadrupole_coupling_size_MHz": 72.4, "highest_NQR_line_MHz": 36.4}, "Ga2": {"Vzz_1e21_V_per_m2": 5.91, "asymmetry": 0.42, "isotope": "69Ga", "quadrupole_coupling_size_MHz": 24.5, "highest_NQR_line_MHz": 12.6}, "Ga3": {"Vzz_1e21_V_per_m2": 6.71, "asymmetry": 0.56, "isotope": "69Ga", "quadrupole_coupling_size_MHz": 27.8, "highest_NQR_line_MHz": 14.6}}}, "structure": {"cell": {"a": 7.71, "b": 4.065, "c": 6.842}, "sites": [["Y", "2e", 0.25, 0, 0.3685], ["Ir", "2e", 0.25, 0, 0.7965], ["Ga", "2a", 0, 0, 0], ["Ga", "2f", 0.25, 0.5, 0.0504], ["Ga", "4j", 0.0636, 0.5, 0.676]], "relaxed_in": "r²SCAN", "starting_structure": "a calculated one from the Alexandria database"}, "ground_state": {"method": "r²SCAN", "program": "dft", "energy_above_hull_meV_per_atom": 97, "magnetic_order": "none"}, "notes_on_the_results": {"notes": ["By Löwdin's projections in the DFT code, Ir's d orbitals hold 8.07 electrons, and dxy + dx²−y² − (dxz + dyz)/2 − dz² is −0.04, with z along the axis of Vzz. These counts move charge from anions to cations, so they compare only between sites with like neighbours, and to about 0.03 electron. A positive imbalance makes Vzz more positive, but uneven p orbitals, which aren't counted, often outweigh it.", "The gradient at Ir is less sure than the known error says.", "At Y, Ga1, Ga2 and Ga3, a coarser mesh of k-points may change the gradient by up to a quarter, or by 0.04 × 10²¹ V/m² where it is small."]}, "run_times": {"this_property": ["r²SCAN single point with electric field gradients (12 atoms, 896 k-points): 2.6 min on 4 vCPUs (Intel Xeon).", "r²SCAN single point with electric field gradients on a coarser k-mesh as a check (12 atoms, 450 k-points): 74 s on 4 vCPUs (Intel Xeon).", "r²SCAN single point (12 atoms, 450 k-points): 11 s on 16 vCPUs (AMD EPYC).", "Together these used 18 vCPU-minutes."]}}